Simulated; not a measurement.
{"property": "XPS core-level shifts at a defect", "host": "hexagonal La₂O₃", "formula": "La2O3", "space_group": "P-3m1", "defect": "F on a site of O next to Sr on a site of La", "symbol": "F_O–Sr_La(0)", "charge": 0, "series": ["Core-level shifts of F in hexagonal La₂O₃", "Core-level shifts of Sr in hexagonal La₂O₃", "Core-level shifts of the host's atoms around a guest on a site of O next to Sr on a site of La in hexagonal La₂O₃"], "method": "Every value is calculated by DFT, and not measured, in the plane-wave PAW program VASP 6.6.1. The cell has 120 sites, on a lattice from r²SCAN in our DFT code, with one mean-value k-point, a cutoff of 410 eV and the PAW files F, La, O and Sr_sv. The start is the lowest state of this charge in an earlier search of many sites, shapes and spins, in r²SCAN and HSE06. Its relaxation is in the meta-GGA r²SCAN, as a closed shell. That state's bonds, charges and core levels are used to choose at most three atoms, within 5.5 Å of the defect. On that structure, r²SCAN, the screened hybrid HSE06 and the GGA PBEsol give each one's binding energy as the difference of two total energies (ΔSCF), without and with a whole core hole. Its electron leaves the cell, the valence electrons relax, and the atoms and the other core electrons are held. The hole has no spin, and there is no spin–orbit coupling. Such an energy holds a constant of the PAW file, so only its shift is given, from a reference in the same supercell. Our own code aligns each cell with the perfect one by its far atoms' core levels, and takes out the potential of a charged defect's images, as Kumagai and Oba's point charges (Phys. Rev. B 89, 195205) in the crystal's calculated static permittivity. Bader charges are from critic2, with the smooth valence density summed in the whole density's basins, so they can differ from all-electron ones. The warm-ups start from neutral atoms' density, which in a charged cell draws a harmless warning from VASP's mixer (BRMIX).", "definitions": "A positive shift is to a higher binding energy. It's that between two peaks of one sample, with one Fermi level, in the limit of few defects. A defect that moves the Fermi level also moves all the peaks together, which isn't counted. A charged defect's own potential is counted, with no screening by free carriers or by a nearby defect of the other sign. The initial-state part is from the Kohn–Sham core level in the ground state, and the screening part is the rest, which is negative where the electrons screen the hole better than at the reference. The final state is the one that an SCF with a closed shell reached, and there are no satellites, widths or intensities. Few atoms lie beside a dilute defect, so a shift doesn't show that its peak could be seen. A small v is a vacancy.", "lab_check": "This method missed its lab check, whose mark was a mean miss of 25%. On 36 shifts of a host's atom with one or two known bonds changed, r²SCAN's mean miss was 0.63 eV, or 56% of the measured shifts' mean size (59% in HSE06 and 52% in PBEsol). Of the 34 that were measured at 0.3 eV or more, it gave 33 the right sign and 1 almost no shift, but it gave the smaller shift of Si–H in silicon the wrong sign. All are lines of O, C, Si, Ge or As, so no metal's line was checked, and none was measured at a lone defect in a bulk crystal. They are of the same bond at a surface, at an interface or in a film, where its strain, screening and charge differ. Our shift was too large in 13 of the 14 where our defect was charged (mostly O–H), and too small in 15 of the 22 where it was neutral. On 6 shifts between two forms of a guest, mostly in heavily doped or implanted samples, r²SCAN's mean miss was 2.55 eV (89%), with every sign right. Most of that miss is from two shifts in SiO₂ between forms of opposite charge, which it made about 2.5 times too large.", "known_error": "In our tests in r²SCAN, a cell about twice as large moved 35 shifts at 16 charged defects by a mean 0.02 eV (1.5% of their mean size) and at most 0.08, and 12 shifts at 6 neutral ones by a mean 0.04 eV (6%) and at most 0.15, at a deep defect in silicon. A cutoff of 600 eV with harder PAW files for the light elements moved 20 shifts by a mean 0.01 eV (0.7%). Like atoms' core levels in the perfect cells differ by up to 0.04 eV, and mostly by under 0.01, so a shift of under 0.1 eV means little. Searching 61 defects again, with three times the random moves, found a lower state at 7 of their 183 stable charges (4%).", "notes": ["A list of an atom's neighbours stops at twelve or fourteen, and may skip mere contacts, so more atoms can lie within its range of lengths."], "lines": [{"line": "F 1s", "atom": "F1", "which": "the defect's own F", "neighbours_in_r²SCAN": "5 La at 2.78 to 2.83 Å, 1 Sr at 2.80 Å and 6 O at 3.06 to 3.15 Å", "Bader_charge_in_r²SCAN_e": -0.86, "against": "the line of F_O(+1) in the same crystal", "shift_eV": {"r²SCAN": -0.16, "HSE06": -0.17, "PBEsol": -0.15}, "agreement_between_methods": "The three methods agree on the sign. They span 0.02 eV, or 13% of their mean size.", "parts_in_r²SCAN_eV": {"initial_state": -0.2, "screening": 0.04}, "alignment_and_images_included_in_r²SCAN_eV": -0.21, "reference_sites_in_r²SCAN": [{"neighbours": "6 La at 2.81 to 2.82 Å and 6 O at 3.08 Å", "Bader_charge_e": -0.86}]}, {"line": "Sr 3d", "atom": "Sr2", "which": "the defect's own Sr", "neighbours_in_r²SCAN": "6 O at 2.40 to 2.85 Å and 1 F at 2.80 Å", "Bader_charge_in_r²SCAN_e": 1.58, "against": "the line of Sr_La(-1) in the same crystal", "shift_eV": {"r²SCAN": 0.23, "HSE06": 0.24, "PBEsol": 0.22}, "agreement_between_methods": "The three methods agree on the sign. They span 0.02 eV, or 9% of their mean size.", "parts_in_r²SCAN_eV": {"initial_state": 0.2, "screening": 0.03}, "alignment_and_images_included_in_r²SCAN_eV": 0.12, "reference_sites_in_r²SCAN": [{"neighbours": "7 O at 2.44 to 2.85 Å", "Bader_charge_e": 1.57}]}, {"line": "O 1s", "atom": "O3", "which": "the O whose bonds the defect changes most, or one of several such, which is on or near a site of its own, 2.4 Å from the nearest part of the defect", "neighbours_in_r²SCAN": "3 La at 2.33 to 2.42 Å and 1 Sr at 2.40 Å", "Bader_charge_in_r²SCAN_e": -1.38, "against": "the line of O on the same kind of site in the perfect crystal", "shift_eV": {"r²SCAN": -0.13, "HSE06": -0.15, "PBEsol": -0.12}, "shift_from_the_mean_line_of_all_its_sites_eV": {"r²SCAN": 0.01, "HSE06": -0.01, "PBEsol": 0.0}, "agreement_between_methods": "The three methods agree on the sign. They span 0.03 eV, or 22% of their mean size.", "parts_in_r²SCAN_eV": {"initial_state": -0.17, "screening": 0.04}, "alignment_and_images_included_in_r²SCAN_eV": -0.09, "reference_sites_in_r²SCAN": [{"share": 0.33, "neighbours": "6 La at 2.73 Å", "Bader_charge_e": -1.44, "shift_from_the_mean_eV": -0.26}, {"is_this_atom's": true, "share": 0.67, "neighbours": "4 La at 2.37 to 2.45 Å", "Bader_charge_e": -1.36, "shift_from_the_mean_eV": 0.13}]}], "structure_in_r²SCAN": {"shape": "One F lies on a 6-fold site of O, with 5 La at 2.78 to 2.83 Å, 1 Sr at 2.80 Å and 6 O at 3.06 to 3.15 Å. One Sr lies on a 7-fold site of La, with 6 O at 2.40 to 2.85 Å and 1 F at 2.80 Å. Those two atoms are 2.80 Å apart. The site of O that holds F is of kind 1 of 2, which has 6 La at 2.73 Å in the perfect crystal.", "largest_force_eV_per_Å": 0.03, "triplet_above_the_closed_shell_at_this_structure_and_k_point_eV": 4.35, "nearest_and_most_shifted_atoms": {"columns": "atom, x, y and z (Å from the defect's middle), Bader charge (e), and initial-state shift (eV; F 1s, La 3d, O 1s and Sr 3d) from its own site in the perfect crystal, or for one of the defect's own atoms from its reference", "rows": ["F1 -1.012 -0.587 0.765 -0.86 -0.20", "Sr2 1.012 0.587 -0.765 +1.58 +0.20", "O3 3.014 1.736 -1.416 -1.38 -0.17", "O4 0.942 -1.762 -1.395 -1.38 -0.17", "O5 -1.055 1.705 -1.395 -1.38 -0.17", "O6 0.985 0.575 -3.305 -1.38 -0.17", "La7 -3.015 -1.747 2.302 +2.09 +0.05", "La8 -0.982 -2.912 -0.790 +2.08 +0.02", "La9 -3.012 0.611 -0.784 +2.08 +0.03", "La10 1.064 -1.743 2.291 +2.09 +0.08", "La11 -0.984 1.801 2.292 +2.09 +0.08", "O12 3.010 -0.657 0.847 -1.44 -0.08", "O13 0.944 2.943 0.843 -1.44 -0.08", "O14 -2.914 0.543 2.883 -1.37 +0.04", "O15 -2.922 -1.682 -1.368 -1.37 +0.05", "O16 -0.981 -2.802 2.892 -1.37 +0.04", "O17 -4.933 -2.858 2.952 -1.36 +0.08", "O18 -0.993 -5.133 -1.424 -1.36 +0.08", "O19 -4.949 1.709 -1.413 -1.36 +0.09"]}, "references": {"F_O(+1)": "One F lies on a 6-fold site of O, with 6 La at 2.81 to 2.82 Å and 6 O at 3.08 Å. The site of O that holds F is of kind 1 of 2, which has 6 La at 2.73 Å in the perfect crystal.", "Sr_La(-1)": "One Sr lies on a 7-fold site of La, with 7 O at 2.44 to 2.85 Å."}, "primitive_cell_Å": ["3.9352 0.0000 0.0000", "-1.9676 3.4080 0.0000", "0.0000 0.0000 6.1270"], "supercell_matrix": [[2, 4, 0], [2, -2, 0], [-1, -2, -2]], "nearest_image_Å": 13.6}, "run_times": ["r²SCAN relaxation in VASP, with core levels and a triplet's single point, 3 runs (120 atoms): 1,723 to 5,527 s each on 16 vCPUs (AMD EPYC).", "r²SCAN relaxation of the perfect cell in VASP, with core levels (120 atoms): 1,021 s on 16 vCPUs (AMD EPYC).", "r²SCAN single point in VASP, and its Bader charges in critic2, 4 runs (120 atoms): 481 to 1,500 s each on 16 vCPUs (AMD EPYC, Intel Xeon).", "r²SCAN single points without a core hole and with each, in VASP, from a semilocal warm-up, 4 runs (120 atoms): 1,862 to 2,840 s each on 16 vCPUs (AMD EPYC).", "HSE06 single point without a core hole, in VASP, from a semilocal warm-up, 4 runs (120 atoms): 1,098 to 1,800 s each on 16 vCPUs (AMD EPYC, Intel Xeon).", "HSE06 single point with a core hole, in VASP, from a semilocal warm-up, 7 runs (120 atoms): 1,027 to 2,911 s each on 16 vCPUs (AMD EPYC, Intel Xeon).", "PBEsol single points without a core hole and with each, in VASP, from a semilocal warm-up, 4 runs (120 atoms): 449 to 1,007 s each on 16 vCPUs (AMD EPYC).", "PBEsol single point without a core hole, in VASP, from a semilocal warm-up (120 atoms): 292 s on 16 vCPUs (AMD EPYC)."]}